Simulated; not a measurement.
{"formula": "Y2Ti2SiO9", "space_group": "C2/m", "property": "large polarons", "method": {"name": "r²SCAN, by Fröhlich's model and Feynman's solution of it, from the band masses, the Born charges and the vibrations at Γ", "program": "dft", "known_error": "In our tests on six simple semiconductors and halides, the electrons' coupling lay within 20% of the value that follows from measurements in five (listed by Devreese, arXiv:cond-mat/0004497) and was half of it in CuCl (whose measured phonon we took from memory), and holes, edges of d or f bands and compounds of Pb, Bi or Po weren't tested."}, "notes": ["Masses are in electron masses, at the polar phonons' energy from each band edge, and α is the Fröhlich coupling. The model leaves out short-range forces, which can trap a carrier whatever its α.", "Here k is in the reciprocal vectors of the cell that is given.", "The remaining notes are on the crystal's structure and ground state.", "In a wide-gap oxide of Ti, V, Nb, Ta, Mo or W, the gap in r²SCAN is typically 0 to 15% below the measured edge of absorption, by our tests."], "caution": "Some of these results are doubtful; see the notes after them.", "values": {"electron_frohlich_coupling": null, "electron_polaron_binding_meV": null, "electron_polaron_mass_m_e": null, "hole_frohlich_coupling": null, "hole_polaron_binding_meV": null, "hole_polaron_mass_m_e": null, "mean_longitudinal_polar_phonon_meV": null}, "structure": {"cell": {"a": 16.474, "b": 5.674, "c": 7.399, "beta": 111.08}, "sites": [["Y", "4i", 0.1045, 0, 0.6714], ["Y", "4i", 0.2139, 0, 0.3085], ["Ti", "4g", 0, 0.2412, 0], ["Ti", "4i", 0.4165, 0, 0.5454], ["Si", "4i", 0.3313, 0, 0.0046], ["O", "4h", 0, 0.2698, 0.5], ["O", "4i", 0.0112, 0, 0.1815], ["O", "4i", 0.2316, 0, 0.8721], ["O", "4i", 0.3454, 0, 0.2329], ["O", "4i", 0.4794, 0, 0.8119], ["O", "8j", 0.1256, 0.2591, 0.0485], ["O", "8j", 0.1636, 0.2525, 0.4842]], "relaxed_in": "r²SCAN", "starting_structure": "a guess, made by putting other elements into another crystal's structure, and relaxing or resizing it with learned potentials"}, "ground_state": {"method": "r²SCAN", "program": "dft", "energy_above_hull_meV_per_atom": 45, "magnetic_order": "none"}, "notes_on_the_results": {"notes": ["A vibration at Γ is too near zero to tell whether the crystal would distort. It lies at 24i cm⁻¹, and its kinetic energy is 43% O, 41% Y and 16% Ti.", "ε∞ is 4.47. What follows is for the undistorted crystal, and leaves out any vibration that stays imaginary with the long wave's own field. By the others, 1/ε∞ − 1/ε₀, as a mean over directions, is 0.196. The longitudinal polar modes that screen most lie between 21 and 120 meV. One mean stands for them only roughly. Of all this, only ε∞ counts as a value.", "Electrons, at Γ: the conductivity mass is 2.2, and α uses ⟨√m⟩² = 3.9. Summed over the polar modes, α is 5.97, and with a mean phonon of 65 meV the length √(ħ/2mω) is 3.9 Å. The polaron is bound by 431 meV, and its mass is 140. With the band's anisotropy, the coupling is taken to add to the polaron's mass as α = 9.01 would in a round band. By direction and band, the masses run from about 0.92 to 16 or more, so one mass stands for them only roughly. The polaron's binding and mass are unsure, since so strongly coupled a carrier may well trap itself and hop, which a large polaron's model doesn't describe. None of these numbers for the electrons counts as a value, since the crystal may distort.", "Holes, at a point near k = (0.21, 0.17, −0.29): the conductivity mass is 4.6, and α uses ⟨√m⟩² = 6.5. Summed over the polar modes, α is 7.65, and with a mean phonon of 65 meV the length √(ħ/2mω) is 3.0 Å. The polaron is bound by 591 meV, and its mass is 280. With the band's anisotropy, the coupling is taken to add to the polaron's mass as α = 8.94 would in a round band. By direction and band, the masses run from about 3.2 to 16 or more, so one mass stands for them only roughly. The polaron's binding and mass are unsure, since so strongly coupled a carrier may well trap itself and hop, which a large polaron's model doesn't describe. None of these numbers for the holes counts as a value, since the crystal may distort, and since in r²SCAN another valley at Γ, or a flat stretch of the band, lies within 0.05 eV of their edge, and the model leaves that out."]}, "run_times": {"this_property": ["r²SCAN DFPT Γ-point phonons, permittivity and Born charges with their ground state (28 atoms, 36 k-points, further k-points of its own for the field's response): 2.1 min on 16 vCPUs (Intel Xeon).", "r²SCAN DFPT Γ-point phonons with their ground state (28 atoms, 120 k-points): 4.4 min on 16 vCPUs (Intel Xeon).", "r²SCAN single point with band energies, 4 runs (28 atoms, 36 k-points): from 4 s (bands at 14 k-points) to 37 s (bands at 393 k-points) on 16 vCPUs, summing to 84 s.", "r²SCAN single point with band energies, 2 runs (28 atoms, 36 k-points): 17 s (bands at 1 k-point) and 23 s (bands at 9 k-points) on 4 vCPUs (Intel Xeon).", "Together these used 2.2 vCPU-hours."]}}